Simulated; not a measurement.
{"formula": "Sr3RhZn2", "space_group": "Pnma", "property": "Bader charges", "method": {"name": "r²SCAN, with Bader's analysis of the density", "program": "our DFT code", "known_error": "In our tests on over 100 crystals, our DFT code's and VASP's mean charges of an element differed by 0.01 e in the median, and by about 0.3 e at most, in perchlorates, where our DFT code's match a calculation with all the electrons."}, "notes": ["Sites are numbered by element in the order of the structure's list, and are given only where an element's atoms differ by 0.05 e or more.", "A Bader charge is not an oxidation state: in a salt it's usually smaller, and in an alloy it also counts how the atoms share the space.", "Our own script averages the atoms' charges, and gives any maximum of the density on a bond between two like atoms of a non-metal or metalloid to those atoms.", "Electrons between the atoms, as in an electride, count as an atom's unless the density has a maximum there."], "structure": {"cell": {"a": 12.685, "b": 4.385, "c": 13.005}, "sites": [["Sr", "4c", 0.0605, 0.25, 0.1269], ["Sr", "4c", 0.2161, 0.25, 0.7945], ["Sr", "4c", 0.3879, 0.25, 0.0504], ["Rh", "4c", 0.126, 0.25, 0.3673], ["Zn", "4c", 0.29, 0.25, 0.4799], ["Zn", "4c", 0.4631, 0.25, 0.817]], "relaxed_in": "r²SCAN", "starting_structure": "a calculated one from the Alexandria database"}, "values": {"mean_charges_e": {"Sr": 1.22, "Rh": -1.58, "Zn": -1.05}, "charges_of_unlike_sites_e": {"Zn1": -1.32, "Zn2": -0.77}, "mean_basin_volumes_Å3": {"Sr": 24.2, "Rh": 32.9, "Zn": 37.7}}, "ground_state": {"method": "r²SCAN", "program": "our DFT code", "energy_above_hull_meV_per_atom": 3, "magnetic_order": "none"}, "run_times": {"this_property": ["Our DFT code, r²SCAN single point with Bader charges (24 atoms, 126 k-points): 29 s on 16 vCPUs (AMD EPYC)."]}}